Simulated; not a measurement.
{"formula": "KBa2P5O15", "space_group": "Pc", "property": "orbital make-up of the electronic states", "method": {"name": "r²SCAN, with Löwdin's projections of the states", "program": "our DFT code", "known_error": "In our tests on 61 crystals, our DFT code and VASP agreed within 0.05 eV on a centre and 1 point on a share nine times in ten, but another choice of orbitals often changes a share by 10 to 60% of itself, and typically moves a centre by 0.1 eV, or by 0.3 for an early metal's d and 0.7 for a metal's p."}, "notes": ["Our DFT code projects the states on free atoms' orbitals, made orthogonal by Löwdin's method, and our own script averages over energy, so counts and shares are approximate.", "A shell's centre is the mean energy of the middle 80% of its filled states, over all its element's atoms, and its marks are the means around their 10% and 90% points. Its count includes its share of the bonds, so a formally empty shell has one too.", "Energies are from the valence-band top, and states are counted down to −12 eV, or −17 for K 3p and Ba 5p. A shell may have gaps between its marks, so its centre is a mean and needn't be a level. Weight in a distant band can pull a mark far out, and the centre too.", "The shares of the highest filled and the lowest empty state are means over any states that are degenerate with them. Those within 0.3 eV can differ, since a flatter band nearby can outweigh that state.", "The empty d shell of Ba is projected on for the shares, and not for the counts.", "The d shell of Ba is wide enough to take in part of the neighbours' states, so its weight in the filled states can be too high.", "These states are calculated without spin–orbit coupling, which would split Ba 5p.", "The remaining notes are on the crystal's structure and ground state.", "The gap in r²SCAN is typically 20 to 30% too narrow, by our tests."], "caution": "Some of these results are doubtful; see the notes after them.", "values": {"filled_shells": {"K 3p": {"electrons_per_atom": 6.0, "centre_eV": -10.77, "lower_mark_eV": -10.8, "upper_mark_eV": -10.7}, "Ba 5p": {"electrons_per_atom": 5.9, "centre_eV": -9.74, "lower_mark_eV": -9.9, "upper_mark_eV": -8.2}, "P 3p": {"electrons_per_atom": 1.2, "centre_eV": -5.49, "lower_mark_eV": -10.1, "upper_mark_eV": -1.8}, "O 2p": {"electrons_per_atom": 5.1, "centre_eV": -2.66, "lower_mark_eV": -7.1, "upper_mark_eV": -0.4}}, "shares_within_0.3_eV_of_the_valence_band_top_percent": {"O 2p": 97, "Ba 5d": 1, "P 3p": 1, "the rest": 2}, "shares_within_0.3_eV_of_the_conduction_band_bottom_percent": {"Ba 5d": 10, "O 2p": 4, "P 3p": 1, "the rest": 86}, "shares_of_the_highest_filled_state_percent": {"O 2p": 97, "Ba 5d": 1, "the rest": 2}, "shares_of_the_lowest_empty_state_percent": {"Ba 5d": 8, "O 2p": 2, "the rest": 90}}, "structure": {"cell": {"a": 8.651, "b": 7.33, "c": 13.798, "beta": 128.36}, "sites": [["K", "2a", 0, 0.1435, 0.0025], ["Ba", "2a", 0.1784, 0.336, 0.3782], ["Ba", "2a", 0.5906, 0.3711, 0.2899], ["P", "2a", 0.091, 0.3999, 0.6072], ["P", "2a", 0.3821, 0.1611, 0.9825], ["P", "2a", 0.4149, 0.8465, 0.2823], ["P", "2a", 0.7582, 0.3464, 0.6189], ["P", "2a", 0.8024, 0.0477, 0.1854], ["O", "2a", 0.1966, 0.4483, 0.1984], ["O", "2a", 0.2381, 0.2337, 0.6443], ["O", "2a", 0.2753, 0.0048, 0.4737], ["O", "2a", 0.3237, 0.2132, 0.8508], ["O", "2a", 0.3558, 0.3296, 0.0324], ["O", "2a", 0.4159, 0.0475, 0.2714], ["O", "2a", 0.5743, 0.3544, 0.4882], ["O", "2a", 0.5945, 0.2641, 0.8328], ["O", "2a", 0.6101, 0.1166, 0.0546], ["O", "2a", 0.7609, 0.166, 0.6845], ["O", "2a", 0.8145, 0.1231, 0.2905], ["O", "2a", 0.8112, 0.5, 0.7049], ["O", "2a", 0.9367, 0.3012, 0.6159], ["O", "2a", 0.9699, 0.0834, 0.1843], ["O", "2a", 0.9908, 0.4439, 0.4748]], "relaxed_in": "r²SCAN", "starting_structure": "a measured one from the Crystallography Open Database"}, "ground_state": {"method": "r²SCAN", "program": "our DFT code", "energy_above_hull_meV_per_atom": 6, "magnetic_order": "none"}, "notes_on_the_results": {"notes": ["What a shell has below the lowest energy that is counted, as in the 2s bands of N, O and F, is left out, so its count can be short. That limit may run through a band here, so the marks and centres of P 3p may depend on it.", "The highest energy at which K 3p holds most of the states is −10.68 eV, with no empty range between that and the next filled states. The highest energy at which Ba 5p holds most of the states is −9.43 eV, with no empty range between that and the next filled states.", "The rest of the states lies in shells that aren't named, such as most elements' outer s, or in no orbital, as between the atoms. At the conduction-band bottom it is so large that the named shells are a poor description. Most metals' empty p shells aren't projected on, so their neighbours' counts and shares take in part of that weight."]}, "run_times": {"this_property": ["Our DFT code, r²SCAN single point with density of states, 2 runs (46 atoms, 36 k-points, 280-point k-mesh for the density of states): 4.2 to 5.0 min each on 16 vCPUs (AMD EPYC).", "Of these, the runs added for the analysis of the shells (methods run: r²SCAN) used 66 vCPU-minutes.", "Of these, the runs added for the analysis of the band edges (methods run: r²SCAN) used 80 vCPU-minutes.", "A calculation may also rest on runs that weren't added for it."]}}